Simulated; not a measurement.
{"formula": "HoCuS2", "space_group": "Pnma", "property": "point defect", "of": {"defect": "Cl on S's site", "site": ["S", "4c", 0.2965, 0.25, 0.258]}, "method": {"name": "r²SCAN supercell at one k-point, searched from several starting structures in PBEsol, corrected for its size, and set against HSE06's band edges", "program": "VASP 6.6.1, with our DFT code for the band edges and the permittivity, and pydefect 0.10.1 for the correction"}, "notes": ["Aligned by the mean electrostatic potential, HSE06's valence-band top lies 0.63 eV below r²SCAN's, and its conduction-band bottom 0.09 eV above r²SCAN's, whose gap is 1.90 eV with the supercell's settings. The 4f electrons of Ho are held in the core, so any band edge, level or trapping that they would bring is left out. Unless it is said below, a deep level stays put while those edges move, so its depth changes by that edge's shift.", "The remaining notes are on the crystal's structure and ground state.", "Ho is calculated as trivalent, with its 4f electrons held in the core, so their moment and levels are left out. Its PAW file is pslibrary's, regenerated with an added f projector that was set by agreement with VASP.", "r²SCAN puts Cu's and Ag's filled d levels too high, so such a compound's gap is typically 0.6 to 1.1 eV too narrow, and can close."], "caution": "Some of these results are doubtful; see the notes after them.", "values": {"host_band_gap_eV": 2.63, "stable_charges": [1, -1], "further_charges_may_be_stable": true, "transition_levels": [{"charges": "+1/-1", "above_valence_band_eV": 2.56, "below_conduction_band_eV": 0.07}], "formation_energy_with_fermi_level_at_valence_band_top_eV": {"+1": -0.45, "-1": 4.67, "-3": 10.76}, "formation_energy_with_fermi_level_in_mid_gap_eV": 0.87, "growth_for_these_energies": {"favours_the_defect": "most", "chemical_potentials_from_elements_at_0_K_eV": {"Cl": -1.82, "S": -0.7}, "in_equilibrium_with": ["elemental Cu", "solid HoSCl (structure by analogy)"]}}, "structure": {"cell": {"a": 13.345, "b": 3.925, "c": 6.225}, "sites": [["Ho", "4c", 0.1342, 0.25, 0.0009], ["Cu", "4c", 0.4562, 0.25, 0.1225], ["S", "4c", 0.2965, 0.25, 0.258], ["S", "4c", 0.4606, 0.25, 0.7452]], "relaxed_in": "r²SCAN", "starting_structure": "a measured one from the Crystallography Open Database"}, "ground_state": {"method": "r²SCAN", "program": "our DFT code", "energy_above_hull_meV_per_atom": 0, "magnetic_order_without_4f_moments": "none"}, "notes_on_the_results": {"notes": ["Charges from +1 to −3 were calculated, in a supercell of 64 atoms whose images lie 10.0 Å apart. There, at one mean-value k-point, away from Γ, VASP relaxed 20 defect structures with PBEsol, and then, with r²SCAN, the best at each charge that the defect held. A relaxation stops, often at its first step in the second functional, once it is predicted to gain under 4 meV more in the first or 8 meV in the second, and that gain is counted. One that runs out of steps may have up to 50 meV left. The size correction (after Kumagai and Oba) uses a static permittivity of 13.4 to 16.3 by axis. Of two sites it is on the one that is lowest at a charge of +1, by 0.39 eV in PBEsol. Its other charges were started only there, and on another site its levels may differ.", "The level (+1/−1) is where those two charges cross, but the charge 0 may be stable between them, since the search for a trapped electron found only one that has at most a quarter of its orbital on any one atom, and whose depth this method can't give. The charge of −1 may not be stable at all, since the state at a charge of 0 may lie lower.", "At a charge of +1, it has 3 Ho at 2.75 to 2.80 Å and 1 Cu at 3.02 Å, where S had 1 Cu at 2.29 Å and 3 Ho at 2.64 to 2.69 Å. At a charge of −1, it has 3 Ho at 2.65 to 2.74 Å and 1 Cu at 3.19 Å, where S had 1 Cu at 2.29 Å and 3 Ho at 2.64 to 2.69 Å, and lies 0.9 Å off the site.", "These further numbers aren't settled. A state at a charge of 0 isn't counted, since a carrier might trap itself more deeply. If it is counted, then by r²SCAN's own states, at +1, 0, −1 and −3, (+1/0) lies 0.21 eV inside the conduction band. A carrier in a wide orbital is counted from its band edge there, and moves with it from r²SCAN to HSE06. The energy of an electron in a wide orbital depends on the cell. At its one k-point, the perfect crystal's lowest empty level lies 0.50 eV above the conduction-band bottom. At a charge of 0 the search for a trapped electron found one that is bound by 0.02 eV, but only 20% of it lies on its leading atom. The distortion that traps the electron costs 0.38 eV, so that its light would peak at 2.22 eV.", "Cl₂ is taken as no richer than at 1000 K and 1 bar, and all else is at 0 K. With the Fermi level less than 0.45 eV above the valence-band top its energy is below zero, so it would form until it had pushed the Fermi level back.", "The level (+1/−1) lies so near the conduction-band bottom that the charge −1 may not be stable. Only the nearest neighbours are listed, so longer bonds may be left out. HSE06 often makes so wide a gap too narrow, by a few tenths of an eV or, in the widest, by over 2 eV, so levels may lie further from one edge or both than is given, and one just inside the true gap may be missed. The edges' error also passes into the formation energies of charged states, and of those with a shallow or localised carrier."], "on_the_method": {"known_error": "Twenty donors' levels were 0.15 eV from measured ones on average, but the seven deeper than 0.1 eV were 0.4 off and the worst 1.4; formation energies were 0.5 eV off for Schottky and Frenkel pairs, nearly all in halides, and a like calculation of neutral oxygen vacancies was 0.8 eV off."}}, "run_times": {"this_property": ["Our DFT code, r²SCAN single point (16 atoms, 30 k-points): 13 s on 4 vCPUs (AMD EPYC).", "Our DFT code, HSE06 single point with band energies (16 atoms, 30 k-points, bands at 4 k-points): 3.0 min on 16 vCPUs (AMD EPYC).", "Our DFT code, r²SCAN single point with band energies (16 atoms, 64 k-points, bands at 4 k-points): 20 s on 4 vCPUs (AMD EPYC).", "Our DFT code, r²SCAN DFPT Γ-point phonons, permittivity and Born charges with their ground state (16 atoms, 48 k-points, 384-point k-mesh for the field's response in a reduced basis): 8.2 min on 16 vCPUs (AMD EPYC).", "pydefect, finite-size charge corrections, 27 runs: 2 to 4 s each on 4 vCPUs (AMD EPYC), summing to 66 s.", "Its runs, timed or not, include those on the perfect crystal, and any on an element, but not those behind its hull of competing phases."]}}